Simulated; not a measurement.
{"formula": "Cu2ZnIrO6", "space_group": "P1", "property": "electric field gradients and quadrupole couplings", "method": {"name": "r²SCAN+U (U = 3 eV on Cu)", "program": "dft", "known_error": "These runs use the DFT code's usual PAW data, as the ground state did."}, "notes": ["The gradients are for atoms at rest. Vzz is the tensor's principal value of largest size. A coupling is the size of eQVzz/h, for the isotope's tabulated quadrupole moment Q (Stone, IAEA, INDC(NDS)-0833, 2021). A site's number counts its element's sites in the structure's order.", "Spin–orbit coupling is left out, which can move the gradients at and beside Ir. In our tests it moved some heavy elements' by next to nothing, and Bi's in Bi₂Se₃ by over half.", "The gradients are those of the magnetic state, whose order, uneven filling of the orbitals or slight distortion can give a site a gradient or an asymmetry that the structure's symmetry forbids. Where it makes a site's atoms differ, the largest is given. An NQR line leaves out the hyperfine field of that order, which would split it.", "The gradient at Ir depends on how its open d shell is filled, which spin–orbit coupling, left out here, can change. In our tests on four salts of Fe with nearly degenerate d orbitals, the splittings were mostly 1.6 to 3 times too large.", "The remaining notes are on the crystal's structure and ground state.", "The ground state's two gaps alone don't show whether spin–orbit coupling has inverted the bands.", "With spin–orbit coupling a gap in r²SCAN+U is usually too narrow, unless the bands are inverted, so it needn't be nearer the real one than the gap without.", "The magnetic orders were compared without spin–orbit coupling, which is strong on Ir, and can change which is lowest.", "r²SCAN+U can choose the wrong magnetic order, or give one to a crystal that really has none.", "Where Cu is beyond divalent, the gap and the moments can be false: r²SCAN with a U gave both to LaCuO₃, whose films are paramagnetic metals (Wang et al., arXiv:2504.07369, 2025).", "With a U, an order of the d orbitals can distort a crystal far more than it really does."], "caution": "Some of these results are doubtful; see the notes after them.", "values": {"sites": {"Cu1": {"Vzz_1e21_V_per_m2": -16.1, "asymmetry": 0.35, "isotope": "63Cu", "quadrupole_coupling_size_MHz": 85.9, "highest_NQR_line_MHz": 43.8}, "Cu2": {"Vzz_1e21_V_per_m2": -16.6, "asymmetry": 0.17, "isotope": "63Cu", "quadrupole_coupling_size_MHz": 88.4, "highest_NQR_line_MHz": 44.4}, "Zn": {"Vzz_1e21_V_per_m2": 6.59, "asymmetry": 0.5, "isotope": "67Zn", "quadrupole_coupling_size_MHz": 19.5, "highest_NQR_line_MHz": 5.58}, "Ir": {"Vzz_1e21_V_per_m2": -6.63, "asymmetry": 0.52, "Vzz_axis": "at 24° to its shortest bond (to O)", "isotope": "191Ir", "quadrupole_coupling_size_MHz": 131, "highest_NQR_line_MHz": 68.2}, "O1": {"Vzz_1e21_V_per_m2": -5.09, "asymmetry": 0.62, "isotope": "17O", "quadrupole_coupling_size_MHz": 3.15, "highest_NQR_line_MHz": 0.888}, "O2": {"Vzz_1e21_V_per_m2": 5.88, "asymmetry": 0.53, "isotope": "17O", "quadrupole_coupling_size_MHz": 3.64, "highest_NQR_line_MHz": 1.04}, "O3": {"Vzz_1e21_V_per_m2": 7.75, "asymmetry": 0.95, "isotope": "17O", "quadrupole_coupling_size_MHz": 4.8, "highest_NQR_line_MHz": 1.28}, "O4": {"Vzz_1e21_V_per_m2": 6.94, "asymmetry": 0.75, "isotope": "17O", "quadrupole_coupling_size_MHz": 4.3, "highest_NQR_line_MHz": 1.18}, "O5": {"Vzz_1e21_V_per_m2": 7.48, "asymmetry": 0.82, "isotope": "17O", "quadrupole_coupling_size_MHz": 4.63, "highest_NQR_line_MHz": 1.26}, "O6": {"Vzz_1e21_V_per_m2": -7.84, "asymmetry": 0.54, "isotope": "17O", "quadrupole_coupling_size_MHz": 4.86, "highest_NQR_line_MHz": 1.38}}}, "structure": {"cell": {"a": 5.028, "b": 5.096, "c": 5.379, "alpha": 95.31, "beta": 114.74, "gamma": 115}, "sites": [["Cu", "1a", 0, 0, 0], ["Cu", "1a", 0.0428, 0.5257, 0.5557], ["Zn", "1a", 0.5218, 0.7884, 0.3492], ["Ir", "1a", 0.6347, 0.3267, 0.9504], ["O", "1a", 0.0906, 0.3904, 0.223], ["O", "1a", 0.2051, 0.2744, 0.7389], ["O", "1a", 0.4589, 0.0873, 0.1709], ["O", "1a", 0.5596, 0.953, 0.7272], ["O", "1a", 0.8121, 0.6926, 0.2623], ["O", "1a", 0.8251, 0.5826, 0.7634]], "relaxed_in": "r²SCAN+U (U = 3 eV on Cu)", "starting_structure": "a calculated one from the Alexandria database"}, "ground_state": {"method": "r²SCAN+U", "program": "dft", "energy_above_hull_meV_per_atom": 78, "magnetic_order": "antiferromagnetic"}, "notes_on_the_results": {"notes": ["By Löwdin's projections in the DFT code, Ir's d orbitals hold 6.61 electrons, and dxy + dx²−y² − (dxz + dyz)/2 − dz² is +0.01, with z along the axis of Vzz. These counts move charge from anions to cations, so they compare only between sites with like neighbours, and to about 0.03 electron. A positive imbalance makes Vzz more positive, but uneven p orbitals, which aren't counted, often outweigh it.", "The gradient at Ir is less sure than the known error says.", "Where the asymmetry is near 1, Vzz's sign and axis say little.", "The remaining notes are on the crystal's structure and ground state.", "The crystal's relaxation began in space group R3 with 10 atoms in the primitive cell, and didn't keep that symmetry.", "The electrons with a U may settle in several states, and this is the lowest that a search found in this cell.", "The crystal has moments on Ir, which has no U, and in our tests on such compounds the gap in r²SCAN+U was typically a third of HSE06's."]}, "run_times": {"this_property": ["r²SCAN+U single point with electric field gradients (20 atoms, 256 k-points, spin-polarised): 1.8 min on 16 vCPUs (Intel Xeon).", "r²SCAN+U single point (20 atoms, 256 k-points, spin-polarised): 91 s on 16 vCPUs (AMD EPYC).", "Together these used 53 vCPU-minutes."]}}